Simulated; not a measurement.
{"formula": "Cu3Al", "space_group": "Immm", "property": "Bader charges", "method": {"name": "r²SCAN, with Bader's analysis of the density", "program": "our DFT code", "known_error": "In our tests on over 100 crystals, our DFT code's and VASP's mean charges of an element differed by 0.01 e in the median, and by about 0.3 e at most, in perchlorates, where our DFT code's match a calculation with all the electrons."}, "notes": ["Sites are numbered by element in the order of the structure's list, and are given only where an element's atoms differ by 0.05 e or more.", "A Bader charge is not an oxidation state: in a salt it's usually smaller, and in an alloy it also counts how the atoms share the space.", "Our own script averages the atoms' charges, and gives any maximum of the density on a bond between two like atoms of a non-metal or metalloid to those atoms.", "Electrons between the atoms, as in an electride, count as an atom's unless the density has a maximum there."], "values": {"mean_charges_e": {"Cu": -0.55, "Al": 1.64}, "charges_of_unlike_sites_e": {"Cu1": -0.59, "Cu2": -0.52}, "mean_basin_volumes_Å3": {"Cu": 13.7, "Al": 7.1}}, "structure": {"cell": {"a": 3.586, "b": 3.634, "c": 7.397}, "sites": [["Cu", "2a", 0, 0, 0], ["Cu", "4j", 0.5, 0, 0.2498], ["Al", "2c", 0.5, 0.5, 0]], "relaxed_in": "r²SCAN", "starting_structure": "a calculated one from the Alexandria database"}, "ground_state": {"method": "r²SCAN", "program": "our DFT code", "energy_above_hull_meV_per_atom": 2, "magnetic_order": "none"}, "notes_on_the_results": {"notes": ["The remaining notes are on the crystal's structure and ground state.", "The crystal's structure is within 0.1 Å of space group I4/mmm.", "The crystal's relaxation began in space group Imm2 with 4 atoms in the primitive cell, and ended within 0.03 Å of the higher symmetry of space group Immm."]}, "run_times": {"this_property": ["Our DFT code, r²SCAN single point with Bader charges (4 atoms, 4,320 k-points): 23 s on 4 vCPUs (AMD EPYC)."]}}